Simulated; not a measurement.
{"subject": "Si with Ti on 3.12% of the Si sites (1.5×10²¹ cm⁻³)", "series": ["Dopants on 3.12% of the Si sites of Si (1.5×10²¹ cm⁻³)", "Ti in Si"], "host": {"name": "Si", "space_group": "Fd-3m", "conventional_vectors_ang": {"a": [5.444, 0.0, 0.0], "b": [0.0, 5.444, 0.0], "c": [0.0, 0.0, 5.444]}, "about": "Its lattice was relaxed beforehand in our DFT code, with r²SCAN.", "conduction_edge_at": "0.83 of the way from Γ to X", "valence_edge_at": "Γ"}, "cell": {"about": "One neutral dopant in a periodic cell with the undoped lattice, so the dopants form an ordered array, all of them substitutional, with no pairs, clusters or compensating defects. It doesn't show whether so much can be dissolved, or how much of it would be active in a real sample. In particular, one neutral dopant can't form a negative DX centre by taking another's electron.", "formula": "Si31Ti", "nearest_dopants_apart_ang": 9.4, "vectors_ang": [[-5.444, 5.444, 5.444], [5.444, -5.444, 5.444], [5.444, 5.444, -5.444]]}, "structure": {"method": "r²SCAN in VASP 6.6.1 (our patched build), on a k-mesh of 3×3×3, through Γ, with our own optimiser. PBEsol first relaxed 6 starts with no symmetry in a cell of 64 atoms: the dopant on its site, with its neighbours moved out or in, with a bond broken in either of two ways, and shaken. r²SCAN then relaxed the lowest few there, each with the symmetry that it nearly had, and the best once more with no symmetry and a bond stretched. The lowest, and up to three others that might be lower at this concentration, were then relaxed in this cell. A form with less symmetry is taken only if it's lower by about 0.03 eV. In r²SCAN, a dopant whose valence differs from the replaced atom's began with a moment, and unless one is given lost it, or was lower without it. A hybrid's own relaxation, which wasn't run, might trap a carrier that this leaves free.", "site": "Si site, beside 4 Si", "point_group": "-43m", "keeps_the_site's_symmetry": true, "dopant's_move_ang": 0.0, "bonds_ang": ["Si 2.499", "Si 2.499", "Si 2.499", "Si 2.499"], "the_replaced_atom's_bonds_ang": ["Si 2.357", "Si 2.357", "Si 2.357", "Si 2.357"], "atoms_near_the_dopant_ang": ["Ti 0.000 0.000 0.000", "Si -1.443 1.443 1.443", "Si -1.443 -1.443 -1.443", "Si 1.443 -1.443 1.443", "Si 1.443 1.443 -1.443", "Si -0.006 -2.744 2.744", "Si -2.744 -0.006 2.744", "Si 2.744 2.744 0.006", "Si 2.744 0.006 2.744", "Si -2.744 2.744 -0.006", "Si 0.006 2.744 2.744", "Si 0.006 -2.744 -2.744", "Si 2.744 -0.006 -2.744", "Si 2.744 -2.744 -0.006", "Si -2.744 0.006 -2.744", "Si -2.744 -2.744 0.006", "Si -0.006 2.744 -2.744"]}, "lattice_strain": {"method": "r²SCAN in VASP 6.6.1 (our patched build): the doped cell's stress, less the undoped cell's and corrected for the plane waves' cutoff and the forces left on its atoms, over the host's stiffness. This is the strain that would free the cell, to first order, averaged over the dopant's orientations. It includes the free carriers' own effect. The bands below are at the undoped lattice, and the gap's further change is the undoped host's under this strain, in r²SCAN.", "known_error": "Against measured lattices, for 17 dopants in Si, Ge, diamond, GaAs, GaSb and two oxides, the median error in the strain over the dopants' density was 0.25 Å³, or 9%, with every sign right, which passed our check. In those oxides, Nb's in SrTiO₃ was 1% too large, and Sn's in In₂O₃ 37% too small. It has no layered host.", "mean_linear_strain_percent": 0.495, "linear_strain_over_the_dopants'_density_ang3": 3.19, "gap's_further_change_eV": 0.025}, "bands": {"method": "Each method is a self-consistent run in VASP 6.6.1 (our patched build) on the structure above, with a Gaussian smearing of 0.08 eV and no spin–orbit coupling. Our own script unfolds its orbitals by projecting them on the host's Bloch states. A doped cell's band edge is where most of the weight of the host's edge state has gone, so the dopant's own states may lie in the gap beyond it. Where the dopant splits degenerate states, an edge or valley is the mean of those that fold onto one k-point of the cell. Changes are from the same cell with no dopant, and an edge's own shift is against the mean potential at the cores of the host's atoms beyond the dopant's neighbours. A share on an atom is that of the weight within all the atoms' spheres. Carriers count as free where over half of their orbital (or 35%, if that gives a whole number of them) lies on the host's few states nearest the edge, or nearly all on its nearest dozen, and the edge itself holds some. Two filled orbitals that share one such state evenly count as one. The plane waves reach 330 eV, with the PAW files Si_GW and Ti_sv. The array folds host states near the conduction edge onto each other, and the dopant's self-consistent potential mixes them. The scattering potential is the root-mean-square matrix element between those that first become nearly level, about 0.13 eV from the edge and 1.15 Å⁻¹ apart, times the cell's volume. Where a second band is nearly level at the same wavevector, the mean includes the element with it too, which may be zero by symmetry. In the Born approximation the rate of scattering between them goes as its square. It isn't a mobility, and says nothing of scattering between other states. It's left out where the dopant mixes them strongly with further levels. Levels are from the doped cell's valence edge, and their ranges are over the k-points that were run. The dopant's own are the states with over a quarter of their weight on it, within the energies that were looked at. For these levels, an edge that isn't well defined is taken as the undoped cell's, aligned by the potential at the cores, or, in a cell with no free carriers or partly filled band, as its lowest empty level, if that is higher.", "known_error": "For 11 isovalent dopants in tetrahedral hosts and In₂O₃, HSE06's change of gap, with the lattice free, always had the measured sign, and a median error of 0.02 eV, or 18% (15 to 34% in the meta-GGAs). It missed our check on the differences between one host's dopants. In our tests on F in ZnO and Al in Si, a cutoff of 620 eV with finer grids moved the meta-GGAs' change of gap, Fermi level and mass by at most 1%. For Al in 54 atoms of Si, a finer k-mesh moved HSE06's by 3%, 1% and under 1%. The array's shape matters. For 147 dopants in two shapes of cell, scaled to one concentration, r²SCAN's change of gap differed by a median of 0.012 eV (28% of it), and for one in ten by over 0.04 eV, or more than its own size.", "HSE06, a screened hybrid": {"k_mesh": "2×2×2, shifted off Γ", "spin": "It was run without spin.", "outcome": "It gives no free carriers.", "undoped_gap_eV": 1.142, "gap_change_eV": 0.085, "conduction_edge": {"shift_eV": -0.12, "weight_kept_percent": 66, "on_the_dopant_percent": 40.0, "split_between": [{"shift_eV": -0.12, "weight_percent": 66}, {"shift_eV": 0.414, "weight_percent": 7}, {"shift_eV": 0.754, "weight_percent": 15}]}, "valence_edge": {"shift_eV": -0.205, "weight_kept_percent": 85, "on_the_dopant_percent": 20.0}, "gap_between_the_cell's_filled_and_empty_bands_at_the_k_points_run_eV": 1.158, "conduction_band_at_the_level_that_one_electron_for_each_dopant_would_reach": {"slope_over_the_undoped_band's": 0.69, "at_each_pair_of_k_points": [0.7, 0.67, 0.69], "with_only_the_seven_nearest_put_down_to_the_array": 0.61, "with_the_array's_own_slowing": 0.49, "weight_kept_percent": 52, "on_the_dopant_percent": 48.0, "mostly_in_its_shell": "d", "on_the_replaced_atom_when_undoped_percent": 3.1}, "scattering_potential_for_electrons_eV_ang3": 72.0, "energies_looked_at_eV": [-0.7, 4.1], "notes": ["The cell's own gap is narrower than that between these edges, since other states lie between them."]}, "r²SCAN, a meta-GGA": {"k_mesh": "6×6×6, shifted off Γ", "spin": "It was run without spin.", "outcome": "It gives no free carriers.", "undoped_gap_eV": 0.779, "gap_change_eV": 0.005, "conduction_edge": {"shift_eV": -0.196, "weight_kept_percent": 52, "on_the_dopant_percent": 56.0, "split_between": [{"shift_eV": -0.196, "weight_percent": 52}, {"shift_eV": 0.343, "weight_percent": 21}, {"shift_eV": 0.73, "weight_percent": 15}]}, "valence_edge": {"shift_eV": -0.202, "weight_kept_percent": 81, "on_the_dopant_percent": 24.0, "split_between": [{"shift_eV": -0.202, "weight_percent": 81}, {"shift_eV": 2.176, "weight_percent": 8}]}, "gap_between_the_cell's_filled_and_empty_bands_at_the_k_points_run_eV": 0.689, "dopant's_own_levels": [{"shell": "d", "lies": "in the valence band", "mean_eV": -0.49, "range_eV": [-1.28, -0.08], "filled_percent": 100, "on_the_dopant_percent": 34}, {"shell": "d", "lies": "in the conduction band", "mean_eV": 1.5, "range_eV": [0.72, 2.33], "filled_percent": 0, "on_the_dopant_percent": 60}], "energies_looked_at_eV": [-1.2, 3.6], "notes": ["The cell's own gap is narrower than that between these edges, since other states lie between them."]}, "TASK, a meta-GGA made for band gaps": {"k_mesh": "6×6×6, shifted off Γ", "spin": "It was run without spin.", "outcome": "It gives no free carriers.", "undoped_gap_eV": 1.024, "gap_change_eV": 0.016, "conduction_edge": {"shift_eV": -0.198, "weight_kept_percent": 52, "on_the_dopant_percent": 57.0, "split_between": [{"shift_eV": -0.198, "weight_percent": 52}, {"shift_eV": 0.361, "weight_percent": 23}, {"shift_eV": 0.746, "weight_percent": 14}]}, "valence_edge": {"shift_eV": -0.214, "weight_kept_percent": 83, "on_the_dopant_percent": 23.0, "split_between": [{"shift_eV": -0.214, "weight_percent": 83}, {"shift_eV": 2.45, "weight_percent": 7}]}, "gap_between_the_cell's_filled_and_empty_bands_at_the_k_points_run_eV": 0.947, "dopant's_own_levels": [{"shell": "d", "lies": "in the valence band", "mean_eV": -0.63, "range_eV": [-1.44, -0.13], "filled_percent": 100, "on_the_dopant_percent": 34}, {"shell": "d", "lies": "in the conduction band", "mean_eV": 1.79, "range_eV": [0.97, 2.83], "filled_percent": 0, "on_the_dopant_percent": 60}], "energies_looked_at_eV": [-0.8, 3.8], "notes": ["The cell's own gap is narrower than that between these edges, since other states lie between them."]}, "LAK, a meta-GGA made for gaps and bonding": {"k_mesh": "6×6×6, shifted off Γ", "spin": "It was run without spin.", "outcome": "It gives no free carriers.", "undoped_gap_eV": 1.137, "conduction_edge": {"note": "It isn't well defined, since the dopant spreads its weight over levels that lie well apart.", "split_between": [{"shift_eV": -0.245, "weight_percent": 48}, {"shift_eV": 0.298, "weight_percent": 23}, {"shift_eV": 0.672, "weight_percent": 17}]}, "valence_edge": {"shift_eV": -0.18, "weight_kept_percent": 83, "on_the_dopant_percent": 24.0}, "gap_between_the_cell's_filled_and_empty_bands_at_the_k_points_run_eV": 0.985, "dopant's_own_levels": [{"shell": "d", "lies": "in the valence band", "mean_eV": -0.49, "range_eV": [-1.25, -0.07], "filled_percent": 100, "on_the_dopant_percent": 34}, {"shell": "d", "lies": "in the conduction band", "mean_eV": 1.73, "range_eV": [1.01, 2.59], "filled_percent": 0, "on_the_dopant_percent": 63}], "energies_looked_at_eV": [-1.2, 3.8]}}, "run_times": ["PBEsol relaxation of a doped cell in VASP, 6 runs (64 atoms): 270 to 349 s each on 8 vCPUs (AMD EPYC, Intel Xeon).", "r²SCAN relaxation of a doped cell in VASP, 2 runs (64 atoms): 309 to 954 s each on 16 vCPUs (AMD EPYC, Intel Xeon).", "r²SCAN relaxation of a doped cell in VASP (64 atoms): 567 s on 32 vCPUs (Intel Xeon).", "r²SCAN relaxation of a doped cell in VASP (32 atoms): 246 s on 8 vCPUs (AMD EPYC).", "r²SCAN stress of the doped cell in VASP (32 atoms): 341 s on 8 vCPUs (Intel Xeon).", "r²SCAN stress of the undoped cell in VASP (32 atoms): 367 s on 8 vCPUs (AMD EPYC).", "r²SCAN bands of the doped cell in VASP (32 atoms): 432 s on 8 vCPUs (AMD EPYC).", "r²SCAN bands of the undoped cell in VASP (32 atoms): 339 s on 8 vCPUs (Intel Xeon).", "TASK bands of the doped cell in VASP (32 atoms): 1,131 s on 8 vCPUs (AMD EPYC).", "TASK bands of the undoped cell in VASP (32 atoms): 466 s on 8 vCPUs (AMD EPYC).", "LAK bands of the doped cell in VASP (32 atoms): 438 s on 8 vCPUs (AMD EPYC).", "LAK bands of the undoped cell in VASP (32 atoms): 378 s on 8 vCPUs (AMD EPYC).", "HSE06 bands of the doped cell in VASP (32 atoms): 412 s on 16 vCPUs (Intel Xeon).", "HSE06 bands of the undoped cell in VASP (32 atoms): 625 s on 16 vCPUs (Intel Xeon)."]}